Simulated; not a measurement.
{"formula": "Cs2NaInF6", "space_group": "Fm-3m", "property": "surface energy and band edges", "of": {"face": "(1 1 1)", "termination": "half a plane of Na, with CsF3 at 1.34 Å beneath it as cut"}, "method": {"name": "r²SCAN on a slab, with HSE06 for the band edges that are marked so", "program": "dft", "known_error": "In our tests on ten faces, ionisation energies were on average 0.4 eV off in HSE06 and 0.8 in r²SCAN, and up to 1.1 and 1.7 too low (MgO), and seven faces' affinities 0.3 and 0.4 eV off on average, and up to 0.9 and 1.2; the surface energy is untested."}, "notes": ["The band edges are the crystal's own, and leave out the face's states in the gap.", "The cut leaves half of one plane on each side, and a face that ends in a whole plane can have very different values.", "The cut breaks 17.6 Cs–F (3.14 Å) and 8.8 Na–F (2.35 Å) bonds per nm², for the two new faces together.", "The slab is bare and stoichiometric. A learned potential (PET-OMat) chose its cut and starting positions, from which r²SCAN relaxed it, with its middle held. A reconstruction may have been missed.", "The remaining notes are on the crystal's structure and ground state.", "The gap of a halide in r²SCAN is typically 25 to 35% too narrow, by our tests."], "caution": "Some of these results are doubtful; see the notes after them.", "structure": {"cell": {"a": 8.885}, "sites": [["Cs", "8c", 0.25, 0.25, 0.25], ["Na", "4a", 0, 0, 0], ["In", "4b", 0.5, 0.5, 0.5], ["F", "24e", 0.2644, 0, 0]], "relaxed_in": "r²SCAN", "starting_structure": "a measured one from the Crystallography Open Database", "slab": {"atoms": 80, "thickness_A": 20.5, "surface_cell": {"a": 6.28, "b": 10.88, "gamma": 90.0}}}, "values": {"surface_energy_J_per_m2": 0.41, "ionisation_energy_eV": 7.04, "electron_affinity_eV": 0.53, "ionisation_energy_hse06_eV": 8.08, "electron_affinity_hse06_eV": 0.26, "filled_surface_states_above_valence_top_eV": 0.38, "tensile_surface_stress_averaged_over_directions_N_per_m": -0.3, "outer_atoms_move_out_from_slab_middle_A": {"Na": -0.43}}, "ground_state": {"method": "r²SCAN", "program": "dft", "energy_above_hull_meV_per_atom": 0, "magnetic_order": "none"}, "notes_on_the_results": {"notes": ["The gap is wider than any in our tests, so the band edges may be off by more than in those."]}, "run_times": {"this_property": ["The learned potential PET-OMat, first guess at the structure, which DFT may not use (10 atoms): 9 s on 4 vCPUs (Intel Xeon).", "The learned potential PET-OMat, screening and relaxations of candidate slabs, 3 runs (at most 128 atoms): from 60 s (1 face) to 5.7 min (7 faces) on 16 vCPUs, summing to 8.2 min.", "r²SCAN relaxation in a fixed cell, 2 runs (cell with vacuum, 5 steps): 22 s (30 atoms, 9 k-points) and 38 s (40 atoms, 6 k-points) on 4 vCPUs (Intel Xeon 6975P-C).", "r²SCAN relaxation in a fixed cell, 4 runs (cell with vacuum): from 18 s (50 atoms, 9 k-points, 4 steps) to 33 s (60 atoms, 6 k-points, 5 steps) on 16 vCPUs (AMD EPYC), summing to 1.7 min.", "r²SCAN single point, 7 runs: from 6 s (10 atoms, 96 k-points) to 47 s (40 atoms, 12 k-points, cell with vacuum) on 4 vCPUs (AMD EPYC), summing to 2.5 min.", "r²SCAN single point, 5 runs (cell with vacuum): from 20 s (60 atoms, 12 k-points) to 39 s (80 atoms, 8 k-points) on 16 vCPUs, summing to 2.1 min.", "r²SCAN single point with band energies, 3 runs (cell with vacuum): from 37 s (50 atoms, 16 k-points, bands at 16 k-points) to 55 s (80 atoms, 8 k-points, bands at 14 k-points) on 16 vCPUs (AMD EPYC), summing to 2.2 min.", "r²SCAN single point with band energies, 2 runs (10 atoms, bands at 1 k-point): 6 s (3×3×3 k-mesh) and 7 s (4×4×4 k-mesh) on 4 vCPUs (AMD EPYC).", "HSE06 single point with band energies (10 atoms, 3×3×3 k-mesh, bands at 1 k-point): 8 s on 16 vCPUs (AMD EPYC).", "HSE06 single point, 3 runs (4 k-points, cell with vacuum): from 22 s (30 atoms) to 86 s (60 atoms) on 16 vCPUs (AMD EPYC), summing to 2.6 min.", "Together these used 4.8 vCPU-hours.", "These runs were for 3 cuts of its faces together."]}}